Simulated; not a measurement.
{"formula": "Pt5Cu2Si", "space_group": "Pbam", "property": "plasma frequency and Fermi velocity", "method": {"name": "r²SCAN", "program": "The DFT code and BoltzTraP2 26.3.1", "known_error": "In our tests on 28 metals, its plasma frequencies missed the measured ones by 13% in the median and were mostly too high, most of all in the magnets Fe and FeSn, at 1.7 and 2.6 times the measured."}, "notes": ["BoltzTraP2 interpolated the bands from 1080 irreducible k-points. The sums over the Fermi surface are at 300 K, without spin–orbit coupling. The plasma frequency is Drude's, unscreened. All electrons are taken to have one mean free path λ, which isn't calculated. Correlations that make electrons heavier are left out."], "structure": {"cell": {"a": 5.361, "b": 10.35, "c": 4.029}, "sites": [["Pt", "2a", 0, 0, 0], ["Pt", "4g", 0.0807, 0.2692, 0], ["Pt", "4h", 0.1845, 0.6013, 0.5], ["Cu", "4h", 0.1663, 0.8576, 0.5], ["Si", "2c", 0, 0.5, 0]], "relaxed_in": "r²SCAN", "starting_structure": "a calculated one from the Alexandria database"}, "values": {"plasma_frequency_eV": 3.9, "rms_fermi_velocity_1e5_m_per_s": 3.85, "resistivity_times_mean_free_path_1e-16_ohm_m2": 14.2, "lowest_plasma_frequency_eV": 3.59, "highest_plasma_frequency_eV": 4.18, "resistivity_times_mean_free_path_along_best_axis_1e-16_ohm_m2": 13.3, "resistivity_times_mean_free_path_along_worst_axis_1e-16_ohm_m2": 15.7}, "ground_state": {"method": "r²SCAN", "program": "dft", "energy_above_hull_meV_per_atom": 34, "magnetic_order": "none"}, "notes_on_the_results": {"notes": ["The plasma frequency is 4.18 eV along b, 3.91 along a and 3.59 along c, with a root mean square of 3.90. On their own k-mesh, these sums have 0.55 states per eV and atom at the Fermi level.", "The resistivity times λ is 13.3 × 10⁻¹⁶ Ω m² along b, 13.8 along a and 15.7 along c, with a harmonic mean of 14.2."]}, "run_times": {"this_property": ["r²SCAN single point with band energies, 8 runs (16 atoms, 210 k-points): from 12 s (bands at 75 k-points) to 43 s (bands at 540 k-points) on 16 vCPUs, summing to 3.6 min.", "BoltzTraP2, band interpolation and Boltzmann transport, 4 runs (16 atoms, 10 bands): from 6 s (75 irreducible k-points) to 10 s (1,080 irreducible k-points) on 4 vCPUs (AMD EPYC), summing to 29 s.", "Together these used 60 vCPU-minutes."]}}